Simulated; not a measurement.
{"formula": "Ba2GeSbAs", "space_group": "P2_1/m", "property": "electric field gradients and quadrupole couplings", "method": {"name": "r²SCAN+rVV10", "program": "dft", "known_error": "In our tests on 74 crystals, 83 quadrupole couplings of various elements lay typically 10% from the measured ones, and within 25% four times in five, though small ones can be far off."}, "notes": ["The gradients are for atoms at rest. Vzz is the tensor's principal value of largest size. A coupling is the size of eQVzz/h, for the isotope's tabulated quadrupole moment Q (Stone, IAEA, INDC(NDS)-0833, 2021). A site's number counts its element's sites in the structure's order.", "Spin–orbit coupling is left out, which can move the gradients at and beside Sb. In our tests it moved some heavy elements' by next to nothing, and Bi's in Bi₂Se₃ by over half."], "caution": "Some of these results are doubtful; see the notes after them.", "structure": {"cell": {"a": 7.789, "b": 4.657, "c": 10.155, "beta": 105.03}, "sites": [["Ba", "2e", 0.2368, 0.25, 0.4147], ["Ba", "2e", 0.241, 0.25, 0.9754], ["Ge", "2e", 0.5354, 0.25, 0.8016], ["Sb", "2e", 0.6519, 0.25, 0.3059], ["As", "2e", 0.8433, 0.25, 0.8055]], "relaxed_in": "r²SCAN+rVV10", "starting_structure": "a calculated one from the Alexandria database"}, "values": {"sites": {"Ba1": {"Vzz_1e21_V_per_m2": 12.3, "asymmetry": 0.24, "isotope": "137Ba", "quadrupole_coupling_size_MHz": 70.2, "highest_NQR_line_MHz": 35.5}, "Ba2": {"Vzz_1e21_V_per_m2": -6.01, "asymmetry": 0.27, "isotope": "137Ba", "quadrupole_coupling_size_MHz": 34.3, "highest_NQR_line_MHz": 17.3}, "Ge": {"Vzz_1e21_V_per_m2": -10.2, "asymmetry": 0.65, "isotope": "73Ge", "quadrupole_coupling_size_MHz": 48.4, "highest_NQR_line_MHz": 7.78}, "Sb": {"Vzz_1e21_V_per_m2": 27.9, "asymmetry": 0.89, "isotope": "121Sb", "quadrupole_coupling_size_MHz": 367, "highest_NQR_line_MHz": 98.6}, "As": {"Vzz_1e21_V_per_m2": 17.1, "asymmetry": 0.28, "Vzz_axis": "towards a neighbouring Ge", "isotope": "75As", "quadrupole_coupling_size_MHz": 129, "highest_NQR_line_MHz": 65.2}}}, "ground_state": {"method": "r²SCAN+rVV10", "program": "dft", "energy_above_hull_meV_per_atom": 70, "magnetic_order": "none"}, "notes_on_the_results": {"notes": ["By Löwdin's projections, As's p orbital along the axis of Vzz holds 1.07 electrons, and the two across it 1.38 each on average. These counts move charge from anions to cations, so they compare only between sites with like neighbours, and to about 0.03 electron. In our tests such counts followed large changes of a gradient, but not always those of about 10%.", "At Ba1, Ba2, Ge and Sb, a coarser mesh of k-points may change the gradient by up to a quarter, or by 0.04 × 10²¹ V/m² where it is small.", "Where the asymmetry is near 1, Vzz's sign and axis say little.", "The remaining notes are on the crystal's structure and ground state.", "Started from a learned potential's guess instead, DFT relaxes the crystal into another form, with space group P2_1/m and 34.49 Å³ per atom, which is 13 meV per atom lower, and which the energy above the hull doesn't count."]}, "run_times": {"this_property": ["r²SCAN+rVV10 single point with electric field gradients, 2 runs (10 atoms): 30 s (540 k-points) and 48 s (1,134 k-points) on 16 vCPUs (AMD EPYC).", "r²SCAN+rVV10 single point (10 atoms, 270 k-points): 33 s on 16 vCPUs (AMD EPYC).", "Together these used 30 vCPU-minutes."]}}